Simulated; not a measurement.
{"formula": "LaMgIrZn2", "space_group": "Imm2", "property": "relaxed structure and formation energy", "method": {"name": "r²SCAN", "program": "our DFT code", "known_error": "On alloys and other crystals with few anions or none in our tests, it missed measured formation enthalpies by 0.05 eV per atom and volumes by 1.5% on average. Its competing phases and elements may have used any of our builds. Put on one zero, their energies agreed within 0.13 meV per atom in nine of ten, but about one magnetic run in fifty ended in another state."}, "notes": ["A learned potential took the relaxation's first steps, and DFT finished it. No distortion of lower symmetry was looked for, except any that an order of spins or orbitals brings, so the crystal may be unstable against one.", "The values with spin–orbit coupling rest on a further run, with no atom moved. All the others leave it out. In our tests on six compounds, our DFT code and VASP differed by 0.01 eV per atom on average in the coupling's effect on the formation energy.", "The hull is built from a list of measured and predicted phases of these elements, in the same method. Most of those were relaxed by a learned potential and then loosely by DFT, which in a few left the potential's cell as it was.", "In our tests the cohesive energies of 22 transition metals missed by 0.4 eV per atom on average, and a compound carries its elements' errors in proportion.", "The states at the Fermi level are averaged over about 0.1 eV.", "A label such as Zn1 counts that element's sites, in the structure's order.", "The formation energy is relative to double hcp La, hcp Mg, fcc Ir and hcp Zn.", "Our list of phases has no other structure of this formula, so none was compared."], "values": {"formation_energy_eV_per_atom": -0.454, "energy_above_hull_meV_per_atom": 54, "cohesive_energy_eV_per_atom": 3.6, "band_gap_eV": 0.0, "states_at_fermi_level_per_eV_per_atom": 0.43, "unenhanced_sommerfeld_coefficient_mJ_per_K2_per_mol_of_atoms": 1.01, "density_g_per_cm3": 8.01, "volume_Å3_per_atom": 20.15, "magnetic_order": "none", "formation_energy_with_spin_orbit_eV_per_atom": -0.442, "band_gap_with_spin_orbit_eV": 0.0, "states_at_fermi_level_with_spin_orbit_per_eV_per_atom": 0.48, "dimensions_of_bonding": 3, "is_polar": true, "nearest_neighbours_Å": {"Ir–Zn": 2.53, "Zn–Zn": 2.69, "Mg–Zn": 2.71, "La–Ir": 3.02}, "neighbours": {"La": "4 Ir at 3.02 Å, 6 Zn (4 at 3.27 and 2 at 3.41 Å), 2 Mg at 3.46 Å and 4 La (2 at 4.01 and 2 at 4.10 Å) [2 more Mg at 3.90 Å]", "Mg": "6 Zn (2 at 2.71 and 4 at 2.87 Å), 2 Ir at 2.71 Å and 2 La at 3.46 Å", "Ir": "3 Zn (1 at 2.53 and 2 at 2.73 Å), 2 Mg at 2.71 Å and 4 La at 3.02 Å", "Zn1": "1 Ir at 2.53 Å, 2 Zn at 2.69 Å, 2 Mg at 2.71 Å and 4 La at 3.27 Å", "Zn2": "2 Zn at 2.69 Å, 2 Ir at 2.73 Å, 4 Mg at 2.87 Å and 2 La at 3.41 Å"}, "lowest_mixture_of_other_formulas": [{"formula": "LaMgIr", "space_group": "Pnma", "share_of_atoms": 0.3, "formation_energy_eV_per_atom": -0.655, "structure_is_from": "Alexandria"}, {"formula": "Mg2IrZn3", "space_group": "R-3m", "share_of_atoms": 0.3, "formation_energy_eV_per_atom": -0.386, "structure_is_from": "Alexandria"}, {"formula": "LaZn4", "space_group": "Cmcm", "share_of_atoms": 0.25, "formation_energy_eV_per_atom": -0.372, "structure_is_from": "the Materials Project"}, {"formula": "LaIrZn", "space_group": "Pnma", "share_of_atoms": 0.15, "formation_energy_eV_per_atom": -0.681, "structure_is_by_analogy": true}], "energy_above_that_mixture_meV_per_atom": 54}, "structure": {"cell": {"a": 4.01, "b": 4.1, "c": 12.258}, "sites": [["La", "2a", 0, 0, 0], ["Mg", "2b", 0, 0.5, 0.2274], ["Ir", "2a", 0, 0, 0.5782], ["Zn", "2a", 0, 0, 0.3719], ["Zn", "2b", 0, 0.5, 0.7255]], "relaxed_in": "r²SCAN", "before_relaxation": {"source": "a calculated one from the Alexandria database", "space_group": "Imm2", "cell": {"a": 3.966, "b": 4.177, "c": 12.453}, "sites": [["La", "2a", 0, 0, 0], ["Mg", "2b", 0, 0.5, 0.2264], ["Ir", "2a", 0, 0, 0.5749], ["Zn", "2a", 0, 0, 0.3699], ["Zn", "2b", 0, 0.5, 0.7208]]}}, "notes_on_the_results": {"notes": ["No lower state came from starting with parallel or opposed spins."]}, "run_times": {"relaxation_and_ground_state": ["The learned potential PET-MAD, first guess at the structure, which DFT may not use (5 atoms): 11 s on 4 vCPUs (AMD EPYC).", "Our DFT code, r²SCAN single point, 7 runs: from 8 s (5 atoms, 288 k-points, light settings) to 19 s (5 atoms, 864 k-points) on 4 vCPUs (AMD EPYC), summing to 93 s.", "Our DFT code, r²SCAN single point, 3 runs (10 atoms, 144 k-points, spin-polarised, light settings): 7 to 10 s each on 16 vCPUs (AMD EPYC), summing to 24 s.", "Our DFT code, r²SCAN relaxation (5 atoms, 392 k-points, 7 steps): 27 s on 4 vCPUs (AMD EPYC).", "Our DFT code, r²SCAN relaxation (5 atoms, 864 k-points, 5 steps): 9 s on 16 vCPUs (AMD EPYC).", "Our DFT code, r²SCAN single point with band energies (5 atoms, 480 k-points, bands at 331 k-points): 19 s on 4 vCPUs (AMD EPYC).", "Our DFT code, r²SCAN single point with density of states (5 atoms, 243 k-points, 1,944-point k-mesh for the density of states): 16 s on 4 vCPUs (AMD EPYC).", "Our DFT code, r²SCAN+SOC single point with density of states (5 atoms, 243 k-points, 1,944-point k-mesh for the density of states): 24 s on 16 vCPUs (AMD EPYC).", "Together these used 26 vCPU-minutes."]}}